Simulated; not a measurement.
{"material": "amorphous Lu₀.₆Si₀.₄O₁.₇ on GaN", "family": "amorphous insulators on GaN and silicon carbide", "design": {"channel": "GaN", "host": "Lu", "guest": "Si", "share": 0.4, "nitrogen": 0}, "what": "one periodic stack of amorphous Lu₀.₆Si₀.₄O₁.₇ and GaN(0001), with two interfaces", "formula": "Ga120Lu24H18N120O77Si16", "method": "Quenched from the melt with the learned potential PET-MAD, and partly relaxed in r²SCAN with the channel's inner planes held. The barriers use this stack's line-up, HSE06 edges for the channel, and dielectric-dependent PBE0 edges for the vibrating glass. The channel is two mirrored halves, whose backs are capped with hydrogen and face each other across a gap.", "check_against_measurements": {"summary": "Barriers for holes were compared with 18 photoemission values from three groups, mostly of simple oxides on GaN. A change of insulator within one group's values was 0.63 eV off, against 1.03 eV for predicting no change, but among the metal oxides alone it was hardly better than predicting no change. Barriers for electrons failed the same check (1.6 eV off, no better than no change), and oxynitrides, the interface's own dipole and the other properties are unchecked.", "properties": {"barrier for holes": {"bar": "missed, with an error in a change of 0.63 eV, where 0.5 was allowed and predicting no change gives 1.03", "least_change_taken_as_resolved": "0.65 eV"}}, "failed": {"barrier for electrons": "an error in a change of 1.63 eV, against a bar of 0.50 and 1.60 for predicting no change"}}, "known_limit": "Against 12 measured cases on GaN and SiC, ten of this method's conduction edges were within about 0.8 eV, as often high as low. MgO's was about 3 eV too low, and that of an oxide of Al and Ti 1.5 eV too high. So a change in the barrier for electrons between insulators was no better than predicting none.", "caveats": ["By our own rule, a cell is partly crystallised if its cations' strongest Bragg peak is over half a perfect crystal's. Glassy ones have 0.15 to 0.4 of it, and some lie between.", "The hybrid's gaps of these glasses can miss those of real films by about 2 eV either way. Silica's is 9.9 eV against a measured 8.9 (Afanas'ev and Stesmans, 2000), and MgO's barriers on GaN are 2.3 eV for holes and 0.1 for electrons, against a measured 1.2 and 2.8 (Supardan and colleagues, 2019)."], "quench_ps": 14.1, "partly_crystallised": false, "strongest_bragg_peak_of_the_cations": 0.237, "barriers_ev": {"electrons": 3.202, "holes": 0.434}, "r2scan_gap_at_one_k_point_ev": 1.476, "largest_force_left_ev_angstrom": 0.077, "structure_from_learned_potential": {"lattice_angstrom": [[9.567, 5.524, 0.0], [-9.567, 5.524, 0.0], [0.0, 0.0, 45.338]], "sites_fractional": [["Ga", 0.9993, 0.4921, 0.6201], ["Ga", 0.1682, 0.8366, 0.6214], ["Ga", 0.0034, 0.001, 0.6192], ["Ga", 0.17, 0.3315, 0.6153], ["Ga", 0.3314, 0.6628, 0.618], ["Ga", 0.3362, 0.1671, 0.6173], ["Ga", 0.5024, 0.5001, 0.6174], ["Ga", 0.667, 0.8347, 0.6204], ["Ga", 0.5007, 0.9982, 0.617], ["Ga", 0.6693, 0.3289, 0.6214], ["Ga", 0.8368, 0.6657, 0.62], ["Ga", 0.8345, 0.1647, 0.6172], ["N", 0.1643, 0.6651, 0.606], ["N", 0.3344, 0.9995, 0.6049], ["N", 0.1698, 0.1654, 0.6034], ["N", 0.3357, 0.4981, 0.6031], ["N", 0.4986, 0.8296, 0.6047], ["N", 0.5046, 0.3334, 0.6053], ["N", 0.6698, 0.669, 0.6061], ["N", 0.8355, 0.9977, 0.6049], ["N", 0.6678, 0.1662, 0.6039], ["N", 0.8335, 0.4958, 0.6055], ["N", 0.0008, 0.8338, 0.6054], ["N", 0.0025, 0.33, 0.6045], ["Ga", 0.1658, 0.6667, 0.5624], ["Ga", 0.3328, 0.9991, 0.5616], ["Ga", 0.1668, 0.1658, 0.5607], ["Ga", 0.334, 0.5002, 0.5606], ["Ga", 0.5001, 0.8326, 0.5615], ["Ga", 0.5014, 0.3334, 0.5618], ["Ga", 0.6679, 0.6678, 0.5621], ["Ga", 0.8337, 0.9993, 0.5617], ["Ga", 0.6667, 0.1675, 0.5613], ["Ga", 0.833, 0.4991, 0.5624], ["Ga", 0.0002, 0.8332, 0.5622], ["Ga", 0.9999, 0.3334, 0.5611], ["N", 0.0, 0.5, 0.5474], ["N", 0.1667, 0.8333, 0.5474], ["N", 0.0, 0.0, 0.5474], ["N", 0.1667, 0.3333, 0.5474], ["N", 0.3333, 0.6667, 0.5474], ["N", 0.3333, 0.1667, 0.5474], ["N", 0.5, 0.5, 0.5474], ["N", 0.6667, 0.8333, 0.5474], ["N", 0.5, 0.0, 0.5474], ["N", 0.6667, 0.3333, 0.5474], ["N", 0.8333, 0.6667, 0.5474], ["N", 0.8333, 0.1667, 0.5474], ["Ga", 0.0, 0.5, 0.5043], ["Ga", 0.1667, 0.8333, 0.5043], ["Ga", 0.0, 0.0, 0.5043], ["Ga", 0.1667, 0.3333, 0.5043], ["Ga", 0.3333, 0.6667, 0.5043], ["Ga", 0.3333, 0.1667, 0.5043], ["Ga", 0.5, 0.5, 0.5043], ["Ga", 0.6667, 0.8333, 0.5043], ["Ga", 0.5, 0.0, 0.5043], ["Ga", 0.6667, 0.3333, 0.5043], ["Ga", 0.8333, 0.6667, 0.5043], ["Ga", 0.8333, 0.1667, 0.5043], ["N", 0.1667, 0.6667, 0.4902], ["N", 0.3333, 1.0, 0.4902], ["N", 0.1667, 0.1667, 0.4902], ["N", 0.3333, 0.5, 0.4902], ["N", 0.5, 0.8333, 0.4902], ["N", 0.5, 0.3333, 0.4902], ["N", 0.6667, 0.6667, 0.4902], ["N", 0.8333, 1.0, 0.4902], ["N", 0.6667, 0.1667, 0.4902], ["N", 0.8333, 0.5, 0.4902], ["N", 0.0, 0.8333, 0.4902], ["N", 1.0, 0.3333, 0.4902], ["Ga", 0.1667, 0.6667, 0.447], ["Ga", 0.3333, 1.0, 0.447], ["Ga", 0.1667, 0.1667, 0.447], ["Ga", 0.3333, 0.5, 0.447], ["Ga", 0.5, 0.8333, 0.447], ["Ga", 0.5, 0.3333, 0.447], ["Ga", 0.6667, 0.6667, 0.447], ["Ga", 0.8333, 1.0, 0.447], ["Ga", 0.6667, 0.1667, 0.447], ["Ga", 0.8333, 0.5, 0.447], ["Ga", 0.0, 0.8333, 0.447], ["Ga", 1.0, 0.3333, 0.447], ["N", 0.0, 0.5, 0.4329], ["N", 0.1667, 0.8333, 0.4329], ["N", 0.0, 0.0, 0.4329], ["N", 0.1667, 0.3333, 0.4329], ["N", 0.3333, 0.6667, 0.4329], ["N", 0.3333, 0.1667, 0.4329], ["N", 0.5, 0.5, 0.4329], ["N", 0.6667, 0.8333, 0.4329], ["N", 0.5, 0.0, 0.4329], ["N", 0.6667, 0.3333, 0.4329], ["N", 0.8333, 0.6667, 0.4329], ["N", 0.8333, 0.1667, 0.4329], ["Ga", 0.0, 0.5, 0.3897], ["Ga", 0.1667, 0.8333, 0.3897], ["Ga", 0.0, 0.0, 0.3897], ["Ga", 0.1667, 0.3333, 0.3897], ["Ga", 0.3333, 0.6667, 0.3897], ["Ga", 0.3333, 0.1667, 0.3897], ["Ga", 0.5, 0.5, 0.3897], ["Ga", 0.6667, 0.8333, 0.3897], ["Ga", 0.5, 0.0, 0.3897], ["Ga", 0.6667, 0.3333, 0.3897], ["Ga", 0.8333, 0.6667, 0.3897], ["Ga", 0.8333, 0.1667, 0.3897], ["N", 0.1667, 0.6667, 0.3756], ["N", 0.3333, 1.0, 0.3756], ["N", 0.1667, 0.1667, 0.3756], ["N", 0.3333, 0.5, 0.3756], ["N", 0.5, 0.8333, 0.3756], ["N", 0.5, 0.3333, 0.3756], ["N", 0.6667, 0.6667, 0.3756], ["N", 0.8333, 1.0, 0.3756], ["N", 0.6667, 0.1667, 0.3756], ["N", 0.8333, 0.5, 0.3756], ["N", 0.0, 0.8333, 0.3756], ["N", 1.0, 0.3333, 0.3756], ["H", 0.3333, 1.0, 0.3531], ["H", 0.1667, 0.1667, 0.3531], ["H", 0.3333, 0.5, 0.3531], ["H", 0.5, 0.8333, 0.3531], ["H", 0.6667, 0.6667, 0.3531], ["H", 0.6667, 0.1667, 0.3531], ["H", 0.8333, 0.5, 0.3531], ["H", 0.0, 0.8333, 0.3531], ["H", 1.0, 0.3333, 0.3531], ["Ga", 0.999, 0.5016, 0.0031], ["Ga", 0.1688, 0.8416, 0.0073], ["Ga", 0.0034, 0.0078, 0.9993], ["Ga", 0.1673, 0.3368, 0.0014], ["Ga", 0.3351, 0.6705, 0.0062], ["Ga", 0.3362, 0.176, 0.9969], ["Ga", 0.5026, 0.5061, 0.9984], ["Ga", 0.6722, 0.8412, 0.0001], ["Ga", 0.4996, 0.0073, 0.9985], ["Ga", 0.6632, 0.3359, 0.9998], ["Ga", 0.8308, 0.672, 0.0005], ["Ga", 0.8426, 0.18, 0.0007], ["N", 0.1687, 0.6734, 0.0148], ["N", 0.3362, 0.0079, 0.0137], ["N", 0.1685, 0.17, 0.0139], ["N", 0.3339, 0.5041, 0.0143], ["N", 0.5018, 0.8397, 0.0126], ["N", 0.4969, 0.3393, 0.0143], ["N", 0.6646, 0.6722, 0.0148], ["N", 0.8384, 0.0092, 0.0143], ["N", 0.6683, 0.1679, 0.0136], ["N", 0.8336, 0.5056, 0.0136], ["N", 0.0014, 0.839, 0.0145], ["N", 0.0046, 0.3403, 0.0166], ["Ga", 0.166, 0.6663, 0.0592], ["Ga", 0.3361, 0.0038, 0.0577], ["Ga", 0.1672, 0.1664, 0.0569], ["Ga", 0.3339, 0.4986, 0.0579], ["Ga", 0.5025, 0.836, 0.0575], ["Ga", 0.4991, 0.3341, 0.0569], ["Ga", 0.6654, 0.6666, 0.0574], ["Ga", 0.8347, 0.0018, 0.0572], ["Ga", 0.6675, 0.1672, 0.0569], ["Ga", 0.832, 0.5002, 0.0573], ["Ga", 0.9982, 0.8342, 0.0582], ["Ga", 0.0003, 0.3329, 0.0586], ["N", 0.0, 0.5, 0.0714], ["N", 0.1667, 0.8333, 0.0714], ["N", 0.0, 0.0, 0.0714], ["N", 0.1667, 0.3333, 0.0714], ["N", 0.3333, 0.6667, 0.0714], ["N", 0.3333, 0.1667, 0.0714], ["N", 0.5, 0.5, 0.0714], ["N", 0.6667, 0.8333, 0.0714], ["N", 0.5, 0.0, 0.0714], ["N", 0.6667, 0.3333, 0.0714], ["N", 0.8333, 0.6667, 0.0714], ["N", 0.8333, 0.1667, 0.0714], ["Ga", 0.0, 0.5, 0.1146], ["Ga", 0.1667, 0.8333, 0.1146], ["Ga", 0.0, 0.0, 0.1146], ["Ga", 0.1667, 0.3333, 0.1146], ["Ga", 0.3333, 0.6667, 0.1146], ["Ga", 0.3333, 0.1667, 0.1146], ["Ga", 0.5, 0.5, 0.1146], ["Ga", 0.6667, 0.8333, 0.1146], ["Ga", 0.5, 0.0, 0.1146], ["Ga", 0.6667, 0.3333, 0.1146], ["Ga", 0.8333, 0.6667, 0.1146], ["Ga", 0.8333, 0.1667, 0.1146], ["N", 0.1667, 0.6667, 0.1287], ["N", 0.3333, 1.0, 0.1287], ["N", 0.1667, 0.1667, 0.1287], ["N", 0.3333, 0.5, 0.1287], ["N", 0.5, 0.8333, 0.1287], ["N", 0.5, 0.3333, 0.1287], ["N", 0.6667, 0.6667, 0.1287], ["N", 0.8333, 1.0, 0.1287], ["N", 0.6667, 0.1667, 0.1287], ["N", 0.8333, 0.5, 0.1287], ["N", 0.0, 0.8333, 0.1287], ["N", 1.0, 0.3333, 0.1287], ["Ga", 0.1667, 0.6667, 0.1719], ["Ga", 0.3333, 1.0, 0.1719], ["Ga", 0.1667, 0.1667, 0.1719], ["Ga", 0.3333, 0.5, 0.1719], ["Ga", 0.5, 0.8333, 0.1719], ["Ga", 0.5, 0.3333, 0.1719], ["Ga", 0.6667, 0.6667, 0.1719], ["Ga", 0.8333, 1.0, 0.1719], ["Ga", 0.6667, 0.1667, 0.1719], ["Ga", 0.8333, 0.5, 0.1719], ["Ga", 0.0, 0.8333, 0.1719], ["Ga", 1.0, 0.3333, 0.1719], ["N", 0.0, 0.5, 0.186], ["N", 0.1667, 0.8333, 0.186], ["N", 0.0, 0.0, 0.186], ["N", 0.1667, 0.3333, 0.186], ["N", 0.3333, 0.6667, 0.186], ["N", 0.3333, 0.1667, 0.186], ["N", 0.5, 0.5, 0.186], ["N", 0.6667, 0.8333, 0.186], ["N", 0.5, 0.0, 0.186], ["N", 0.6667, 0.3333, 0.186], ["N", 0.8333, 0.6667, 0.186], ["N", 0.8333, 0.1667, 0.186], ["Ga", 0.0, 0.5, 0.2291], ["Ga", 0.1667, 0.8333, 0.2291], ["Ga", 0.0, 0.0, 0.2291], ["Ga", 0.1667, 0.3333, 0.2291], ["Ga", 0.3333, 0.6667, 0.2291], ["Ga", 0.3333, 0.1667, 0.2291], ["Ga", 0.5, 0.5, 0.2291], ["Ga", 0.6667, 0.8333, 0.2291], ["Ga", 0.5, 0.0, 0.2291], ["Ga", 0.6667, 0.3333, 0.2291], ["Ga", 0.8333, 0.6667, 0.2291], ["Ga", 0.8333, 0.1667, 0.2291], ["N", 0.1667, 0.6667, 0.2433], ["N", 0.3333, 1.0, 0.2433], ["N", 0.1667, 0.1667, 0.2433], ["N", 0.3333, 0.5, 0.2433], ["N", 0.5, 0.8333, 0.2433], ["N", 0.5, 0.3333, 0.2433], ["N", 0.6667, 0.6667, 0.2433], ["N", 0.8333, 1.0, 0.2433], ["N", 0.6667, 0.1667, 0.2433], ["N", 0.8333, 0.5, 0.2433], ["N", 0.0, 0.8333, 0.2433], ["N", 1.0, 0.3333, 0.2433], ["H", 0.3333, 1.0, 0.2658], ["H", 0.1667, 0.1667, 0.2658], ["H", 0.3333, 0.5, 0.2658], ["H", 0.5, 0.8333, 0.2658], ["H", 0.6667, 0.6667, 0.2658], ["H", 0.6667, 0.1667, 0.2658], ["H", 0.8333, 0.5, 0.2658], ["H", 0.0, 0.8333, 0.2658], ["H", 1.0, 0.3333, 0.2658], ["O", 0.331, 0.9937, 0.9108], ["O", 0.7929, 0.2362, 0.8575], ["O", 0.2828, 0.6825, 0.8666], ["Si", 0.3662, 0.7762, 0.8386], ["Lu", 0.8517, 0.6524, 0.8992], ["Si", 0.3884, 0.9034, 0.9285], ["O", 0.7811, 0.3232, 0.8005], ["O", 0.0818, 0.354, 0.8498], ["Lu", 0.5198, 0.3506, 0.7588], ["O", 0.8635, 0.6078, 0.8158], ["O", 0.3308, 0.1448, 0.8328], ["O", 0.8242, 0.9579, 0.8431], ["Lu", 0.4631, 0.6463, 0.7355], ["Lu", 0.6389, 0.8167, 0.8817], ["O", 0.0779, 0.9883, 0.8159], ["O", 0.808, 0.4627, 0.8714], ["O", 0.6521, 0.3126, 0.6625], ["Si", 0.6831, 0.2078, 0.7767], ["O", 0.535, 0.8392, 0.8407], ["O", 0.2677, 0.7534, 0.9443], ["O", 0.7715, 0.018, 0.8986], ["O", 0.9057, 0.0154, 0.7782], ["O", 0.1151, 0.7334, 0.7229], ["O", 0.6574, 0.6551, 0.7146], ["Lu", 0.2182, 0.252, 0.8351], ["O", 0.8533, 0.5031, 0.709], ["O", 0.4718, 0.6191, 0.9044], ["Lu", 0.9261, 0.1494, 0.8699], ["Lu", 0.8085, 0.0705, 0.7402], ["Lu", 0.4636, 0.1345, 0.6885], ["O", 0.4836, 0.4982, 0.659], ["O", 0.0426, 0.0485, 0.6588], ["O", 0.0569, 0.5689, 0.7895], ["Si", 0.8348, 0.8542, 0.9472], ["O", 0.1542, 0.3279, 0.961], ["O", 0.0508, 0.4999, 0.9644], ["Lu", 0.1631, 0.1685, 0.9271], ["Si", 0.7775, 0.7884, 0.733], ["Lu", 0.0193, 0.6499, 0.6792], ["O", 0.6744, 0.0667, 0.7039], ["O", 0.6299, 0.3146, 0.9621], ["O", 0.3152, 0.1614, 0.9575], ["Lu", 0.5648, 0.4515, 0.8594], ["Si", 0.2204, 0.6476, 0.7812], ["Lu", 0.0867, 0.9421, 0.7208], ["O", 0.7168, 0.7185, 0.8037], ["O", 0.3222, 0.169, 0.6596], ["O", 0.7166, 0.5253, 0.766], ["O", 0.823, 0.7167, 0.9627], ["O", 0.8157, 0.8204, 0.9131], ["O", 0.405, 0.4472, 0.7574], ["O", 0.6631, 0.8712, 0.6603], ["O", 0.1386, 0.1245, 0.8783], ["Si", 0.1836, 0.1751, 0.672], ["Si", 0.2856, 0.8288, 0.7307], ["O", 0.3251, 0.4814, 0.7051], ["O", 0.6711, 0.8215, 0.7533], ["Lu", 0.6973, 0.0682, 0.9336], ["O", 0.516, 0.1675, 0.7792], ["O", 0.5272, 0.3147, 0.7138], ["O", 0.2446, 0.5592, 0.7563], ["O", 0.0208, 0.2437, 0.9143], ["Si", 0.0641, 0.0615, 0.7858], ["Si", 0.713, 0.2923, 0.8784], ["O", 0.314, 0.6114, 0.6571], ["Lu", 0.3174, 0.0189, 0.7972], ["Si", 0.034, 0.3443, 0.9425], ["Si", 0.6658, 0.012, 0.6703], ["Lu", 0.8458, 0.3089, 0.6952], ["O", 0.0074, 0.6654, 0.9281], ["O", 0.0242, 0.8064, 0.8709], ["O", 0.1175, 0.4919, 0.9181], ["O", 0.5786, 0.4383, 0.813], ["Si", 0.7155, 0.5722, 0.8003], ["Si", 0.338, 0.4914, 0.6703], ["O", 0.3562, 0.3523, 0.9158], ["O", 0.2068, 0.3297, 0.6584], ["O", 0.5511, 0.2582, 0.8751], ["O", 0.7044, 0.2415, 0.9124], ["Lu", 0.1905, 0.3443, 0.7418], ["O", 0.8079, 0.1518, 0.6576], ["O", 0.3703, 0.4338, 0.8535], ["O", 0.3964, 0.7881, 0.7202], ["O", 0.9873, 0.9924, 0.9576], ["O", 0.1523, 0.2327, 0.7881], ["O", 0.6827, 0.0607, 0.7801], ["O", 0.3192, 0.8942, 0.8337], ["O", 0.9042, 0.7608, 0.7444], ["Lu", 0.9174, 0.5696, 0.7529], ["O", 0.4847, 0.0012, 0.9575], ["O", 0.7477, 0.2739, 0.7447], ["O", 0.8801, 0.9388, 0.7169], ["O", 0.7134, 0.8878, 0.9603], ["O", 0.8399, 0.6483, 0.6602], ["Lu", 0.2554, 0.4935, 0.8807], ["O", 0.8806, 0.2318, 0.9603], ["Si", 0.4885, 0.5081, 0.9247], ["Lu", 0.9267, 0.4417, 0.8308], ["Lu", 0.6632, 0.4964, 0.687], ["O", 0.4908, 0.5394, 0.9597], ["O", 0.1839, 0.1692, 0.7075], ["Lu", 0.5055, 0.2482, 0.9262], ["O", 0.6181, 0.4867, 0.9136], ["O", 0.9781, 0.2668, 0.7244], ["O", 0.7139, 0.6714, 0.8648], ["O", 0.3178, 0.9845, 0.7209], ["O", 0.5073, 0.8924, 0.9109], ["O", 0.5228, 0.0099, 0.658], ["O", 0.3221, 0.676, 0.8091], ["Lu", 0.2285, 0.9841, 0.8677], ["Lu", 0.8968, 0.808, 0.8368], ["O", 0.1659, 0.842, 0.6613], ["Si", 0.1134, 0.6183, 0.9366], ["Lu", 0.6962, 0.9001, 0.8042], ["O", 0.2728, 0.8122, 0.7684], ["O", 0.9876, 0.4629, 0.6606], ["O", 0.1583, 0.0244, 0.7633]]}, "structure_after_r2scan": {"lattice_angstrom": [[9.567, 5.524, 0.0], [-9.567, 5.524, 0.0], [0.0, 0.0, 45.338]], "sites_fractional": [["Ga", 0.9974, 0.4897, 0.6199], ["Ga", 0.1655, 0.8334, 0.6211], ["Ga", 0.0017, 0.9992, 0.619], ["Ga", 0.1686, 0.3295, 0.6152], ["Ga", 0.3299, 0.6609, 0.6178], ["Ga", 0.3347, 0.1648, 0.6176], ["Ga", 0.5007, 0.498, 0.6174], ["Ga", 0.6652, 0.8327, 0.6199], ["Ga", 0.4983, 0.9961, 0.6165], ["Ga", 0.6674, 0.3269, 0.6216], ["Ga", 0.8345, 0.663, 0.62], ["Ga", 0.8324, 0.1628, 0.6173], ["N", 0.1628, 0.6627, 0.6056], ["N", 0.3321, 0.9976, 0.6047], ["N", 0.169, 0.1639, 0.6033], ["N", 0.3342, 0.4961, 0.6028], ["N", 0.4968, 0.8277, 0.6042], ["N", 0.5027, 0.3314, 0.6053], ["N", 0.6678, 0.667, 0.6059], ["N", 0.8342, 0.9964, 0.6047], ["N", 0.6663, 0.1646, 0.6037], ["N", 0.8319, 0.4936, 0.6053], ["N", 0.9985, 0.8318, 0.6052], ["N", 0.001, 0.3277, 0.6043], ["Ga", 0.1656, 0.6664, 0.5625], ["Ga", 0.3325, 0.999, 0.5617], ["Ga", 0.1668, 0.1657, 0.5608], ["Ga", 0.3339, 0.5, 0.5606], ["Ga", 0.4998, 0.8324, 0.5615], ["Ga", 0.5012, 0.3331, 0.562], ["Ga", 0.6677, 0.6676, 0.5623], ["Ga", 0.8336, 0.9992, 0.5618], ["Ga", 0.6667, 0.1676, 0.5614], ["Ga", 0.8327, 0.4988, 0.5625], ["Ga", 0.9998, 0.833, 0.5623], ["Ga", 0.9997, 0.3332, 0.5612], ["N", 0.0, 0.5, 0.5474], ["N", 0.1667, 0.8333, 0.5474], ["N", 0.0, 0.0, 0.5474], ["N", 0.1667, 0.3333, 0.5474], ["N", 0.3333, 0.6667, 0.5474], ["N", 0.3333, 0.1667, 0.5474], ["N", 0.5, 0.5, 0.5474], ["N", 0.6667, 0.8333, 0.5474], ["N", 0.5, 0.0, 0.5474], ["N", 0.6667, 0.3333, 0.5474], ["N", 0.8333, 0.6667, 0.5474], ["N", 0.8333, 0.1667, 0.5474], ["Ga", 0.0, 0.5, 0.5043], ["Ga", 0.1667, 0.8333, 0.5043], ["Ga", 0.0, 0.0, 0.5043], ["Ga", 0.1667, 0.3333, 0.5043], ["Ga", 0.3333, 0.6667, 0.5043], ["Ga", 0.3333, 0.1667, 0.5043], ["Ga", 0.5, 0.5, 0.5043], ["Ga", 0.6667, 0.8333, 0.5043], ["Ga", 0.5, 0.0, 0.5043], ["Ga", 0.6667, 0.3333, 0.5043], ["Ga", 0.8333, 0.6667, 0.5043], ["Ga", 0.8333, 0.1667, 0.5043], ["N", 0.1667, 0.6667, 0.4902], ["N", 0.3333, 1.0, 0.4902], ["N", 0.1667, 0.1667, 0.4902], ["N", 0.3333, 0.5, 0.4902], ["N", 0.5, 0.8333, 0.4902], ["N", 0.5, 0.3333, 0.4902], ["N", 0.6667, 0.6667, 0.4902], ["N", 0.8333, 1.0, 0.4902], ["N", 0.6667, 0.1667, 0.4902], ["N", 0.8333, 0.5, 0.4902], ["N", 0.0, 0.8333, 0.4902], ["N", 1.0, 0.3333, 0.4902], ["Ga", 0.1667, 0.6667, 0.447], ["Ga", 0.3333, 1.0, 0.447], ["Ga", 0.1667, 0.1667, 0.447], ["Ga", 0.3333, 0.5, 0.447], ["Ga", 0.5, 0.8333, 0.447], ["Ga", 0.5, 0.3333, 0.447], ["Ga", 0.6667, 0.6667, 0.447], ["Ga", 0.8333, 1.0, 0.447], ["Ga", 0.6667, 0.1667, 0.447], ["Ga", 0.8333, 0.5, 0.447], ["Ga", 0.0, 0.8333, 0.447], ["Ga", 1.0, 0.3333, 0.447], ["N", 0.0, 0.5, 0.4329], ["N", 0.1667, 0.8333, 0.4329], ["N", 0.0, 0.0, 0.4329], ["N", 0.1667, 0.3333, 0.4329], ["N", 0.3333, 0.6667, 0.4329], ["N", 0.3333, 0.1667, 0.4329], ["N", 0.5, 0.5, 0.4329], ["N", 0.6667, 0.8333, 0.4329], ["N", 0.5, 0.0, 0.4329], ["N", 0.6667, 0.3333, 0.4329], ["N", 0.8333, 0.6667, 0.4329], ["N", 0.8333, 0.1667, 0.4329], ["Ga", 0.0, 0.5, 0.3897], ["Ga", 0.1667, 0.8333, 0.3897], ["Ga", 0.0, 0.0, 0.3897], ["Ga", 0.1667, 0.3333, 0.3897], ["Ga", 0.3333, 0.6667, 0.3897], ["Ga", 0.3333, 0.1667, 0.3897], ["Ga", 0.5, 0.5, 0.3897], ["Ga", 0.6667, 0.8333, 0.3897], ["Ga", 0.5, 0.0, 0.3897], ["Ga", 0.6667, 0.3333, 0.3897], ["Ga", 0.8333, 0.6667, 0.3897], ["Ga", 0.8333, 0.1667, 0.3897], ["N", 0.1667, 0.6667, 0.3756], ["N", 0.3333, 1.0, 0.3756], ["N", 0.1667, 0.1667, 0.3756], ["N", 0.3333, 0.5, 0.3756], ["N", 0.5, 0.8333, 0.3756], ["N", 0.5, 0.3333, 0.3756], ["N", 0.6667, 0.6667, 0.3756], ["N", 0.8333, 1.0, 0.3756], ["N", 0.6667, 0.1667, 0.3756], ["N", 0.8333, 0.5, 0.3756], ["N", 0.0, 0.8333, 0.3756], ["N", 1.0, 0.3333, 0.3756], ["H", 0.3333, 1.0, 0.3531], ["H", 0.1667, 0.1667, 0.3531], ["H", 0.3333, 0.5, 0.3531], ["H", 0.5, 0.8333, 0.3531], ["H", 0.6667, 0.6667, 0.3531], ["H", 0.6667, 0.1667, 0.3531], ["H", 0.8333, 0.5, 0.3531], ["H", 0.0, 0.8333, 0.3531], ["H", 1.0, 0.3333, 0.3531], ["Ga", 0.9981, 0.499, 0.0031], ["Ga", 0.1687, 0.8402, 0.0063], ["Ga", 0.0025, 0.0055, 0.9987], ["Ga", 0.1666, 0.3347, 0.0009], ["Ga", 0.3342, 0.6692, 0.0044], ["Ga", 0.3347, 0.1731, 0.9965], ["Ga", 0.5018, 0.5042, 0.9976], ["Ga", 0.6713, 0.8382, 0.9999], ["Ga", 0.4992, 0.0057, 0.9983], ["Ga", 0.6621, 0.3339, 0.9992], ["Ga", 0.8302, 0.6692, 0.0008], ["Ga", 0.8418, 0.1778, 0.0001], ["N", 0.168, 0.6718, 0.0148], ["N", 0.3361, 0.0059, 0.0139], ["N", 0.1672, 0.1679, 0.0138], ["N", 0.3332, 0.5032, 0.0139], ["N", 0.5012, 0.8377, 0.0127], ["N", 0.4956, 0.3376, 0.0141], ["N", 0.6636, 0.6697, 0.0149], ["N", 0.8377, 0.0073, 0.0141], ["N", 0.6679, 0.1664, 0.0135], ["N", 0.8327, 0.5029, 0.0138], ["N", 0.0014, 0.8377, 0.0145], ["N", 0.0037, 0.3378, 0.0166], ["Ga", 0.1663, 0.6664, 0.0587], ["Ga", 0.3359, 0.0035, 0.0574], ["Ga", 0.167, 0.1662, 0.0566], ["Ga", 0.3338, 0.4988, 0.0573], ["Ga", 0.5019, 0.8355, 0.057], ["Ga", 0.4987, 0.334, 0.0564], ["Ga", 0.665, 0.6663, 0.0571], ["Ga", 0.8346, 0.0017, 0.0569], ["Ga", 0.6674, 0.1669, 0.0565], ["Ga", 0.8318, 0.4998, 0.0571], ["Ga", 0.9985, 0.8343, 0.0578], ["Ga", 0.0002, 0.3324, 0.0583], ["N", 0.0, 0.5, 0.0714], ["N", 0.1667, 0.8333, 0.0714], ["N", 0.0, 0.0, 0.0714], ["N", 0.1667, 0.3333, 0.0714], ["N", 0.3333, 0.6667, 0.0714], ["N", 0.3333, 0.1667, 0.0714], ["N", 0.5, 0.5, 0.0714], ["N", 0.6667, 0.8333, 0.0714], ["N", 0.5, 0.0, 0.0714], ["N", 0.6667, 0.3333, 0.0714], ["N", 0.8333, 0.6667, 0.0714], ["N", 0.8333, 0.1667, 0.0714], ["Ga", 0.0, 0.5, 0.1146], ["Ga", 0.1667, 0.8333, 0.1146], ["Ga", 0.0, 0.0, 0.1146], ["Ga", 0.1667, 0.3333, 0.1146], ["Ga", 0.3333, 0.6667, 0.1146], ["Ga", 0.3333, 0.1667, 0.1146], ["Ga", 0.5, 0.5, 0.1146], ["Ga", 0.6667, 0.8333, 0.1146], ["Ga", 0.5, 0.0, 0.1146], ["Ga", 0.6667, 0.3333, 0.1146], ["Ga", 0.8333, 0.6667, 0.1146], ["Ga", 0.8333, 0.1667, 0.1146], ["N", 0.1667, 0.6667, 0.1287], ["N", 0.3333, 1.0, 0.1287], ["N", 0.1667, 0.1667, 0.1287], ["N", 0.3333, 0.5, 0.1287], ["N", 0.5, 0.8333, 0.1287], ["N", 0.5, 0.3333, 0.1287], ["N", 0.6667, 0.6667, 0.1287], ["N", 0.8333, 1.0, 0.1287], ["N", 0.6667, 0.1667, 0.1287], ["N", 0.8333, 0.5, 0.1287], ["N", 0.0, 0.8333, 0.1287], ["N", 1.0, 0.3333, 0.1287], ["Ga", 0.1667, 0.6667, 0.1719], ["Ga", 0.3333, 1.0, 0.1719], ["Ga", 0.1667, 0.1667, 0.1719], ["Ga", 0.3333, 0.5, 0.1719], ["Ga", 0.5, 0.8333, 0.1719], ["Ga", 0.5, 0.3333, 0.1719], ["Ga", 0.6667, 0.6667, 0.1719], ["Ga", 0.8333, 1.0, 0.1719], ["Ga", 0.6667, 0.1667, 0.1719], ["Ga", 0.8333, 0.5, 0.1719], ["Ga", 0.0, 0.8333, 0.1719], ["Ga", 1.0, 0.3333, 0.1719], ["N", 0.0, 0.5, 0.186], ["N", 0.1667, 0.8333, 0.186], ["N", 0.0, 0.0, 0.186], ["N", 0.1667, 0.3333, 0.186], ["N", 0.3333, 0.6667, 0.186], ["N", 0.3333, 0.1667, 0.186], ["N", 0.5, 0.5, 0.186], ["N", 0.6667, 0.8333, 0.186], ["N", 0.5, 0.0, 0.186], ["N", 0.6667, 0.3333, 0.186], ["N", 0.8333, 0.6667, 0.186], ["N", 0.8333, 0.1667, 0.186], ["Ga", 0.0, 0.5, 0.2291], ["Ga", 0.1667, 0.8333, 0.2291], ["Ga", 0.0, 0.0, 0.2291], ["Ga", 0.1667, 0.3333, 0.2291], ["Ga", 0.3333, 0.6667, 0.2291], ["Ga", 0.3333, 0.1667, 0.2291], ["Ga", 0.5, 0.5, 0.2291], ["Ga", 0.6667, 0.8333, 0.2291], ["Ga", 0.5, 0.0, 0.2291], ["Ga", 0.6667, 0.3333, 0.2291], ["Ga", 0.8333, 0.6667, 0.2291], ["Ga", 0.8333, 0.1667, 0.2291], ["N", 0.1667, 0.6667, 0.2433], ["N", 0.3333, 1.0, 0.2433], ["N", 0.1667, 0.1667, 0.2433], ["N", 0.3333, 0.5, 0.2433], ["N", 0.5, 0.8333, 0.2433], ["N", 0.5, 0.3333, 0.2433], ["N", 0.6667, 0.6667, 0.2433], ["N", 0.8333, 1.0, 0.2433], ["N", 0.6667, 0.1667, 0.2433], ["N", 0.8333, 0.5, 0.2433], ["N", 0.0, 0.8333, 0.2433], ["N", 1.0, 0.3333, 0.2433], ["H", 0.3333, 1.0, 0.2658], ["H", 0.1667, 0.1667, 0.2658], ["H", 0.3333, 0.5, 0.2658], ["H", 0.5, 0.8333, 0.2658], ["H", 0.6667, 0.6667, 0.2658], ["H", 0.6667, 0.1667, 0.2658], ["H", 0.8333, 0.5, 0.2658], ["H", 0.0, 0.8333, 0.2658], ["H", 1.0, 0.3333, 0.2658], ["O", 0.3243, 0.9794, 0.9112], ["O", 0.7848, 0.2222, 0.8572], ["O", 0.2688, 0.6635, 0.8644], ["Si", 0.3578, 0.7625, 0.8375], ["Lu", 0.8474, 0.6396, 0.8983], ["Si", 0.3844, 0.8931, 0.9291], ["O", 0.7663, 0.3097, 0.8001], ["O", 0.0744, 0.3374, 0.8492], ["Lu", 0.5091, 0.3443, 0.7597], ["O", 0.8578, 0.5972, 0.8144], ["O", 0.3228, 0.1309, 0.8325], ["O", 0.8151, 0.9444, 0.8429], ["Lu", 0.4548, 0.6407, 0.7357], ["Lu", 0.6327, 0.8028, 0.8811], ["O", 0.0673, 0.9792, 0.815], ["O", 0.8023, 0.4496, 0.8711], ["O", 0.6474, 0.3097, 0.6624], ["Si", 0.6678, 0.1928, 0.7766], ["O", 0.5257, 0.8248, 0.8409], ["O", 0.265, 0.7437, 0.9459], ["O", 0.7656, 0.0044, 0.8987], ["O", 0.8965, 0.0114, 0.7776], ["O", 0.1065, 0.73, 0.7224], ["O", 0.6481, 0.6531, 0.7133], ["Lu", 0.2094, 0.2374, 0.8345], ["O", 0.8476, 0.4965, 0.7097], ["O", 0.4633, 0.6053, 0.9034], ["Lu", 0.9179, 0.1348, 0.8694], ["Lu", 0.7969, 0.0669, 0.7407], ["Lu", 0.4636, 0.1302, 0.6897], ["O", 0.482, 0.4955, 0.6588], ["O", 0.0411, 0.0469, 0.6584], ["O", 0.0503, 0.5602, 0.7897], ["Si", 0.832, 0.8436, 0.9471], ["O", 0.1504, 0.3194, 0.9608], ["O", 0.0461, 0.4932, 0.9647], ["Lu", 0.158, 0.1559, 0.9261], ["Si", 0.7677, 0.7864, 0.7317], ["Lu", 0.0124, 0.6428, 0.6792], ["O", 0.6639, 0.0611, 0.7032], ["O", 0.6282, 0.3133, 0.9617], ["O", 0.3094, 0.1482, 0.9576], ["Lu", 0.5569, 0.4383, 0.8586], ["Si", 0.2126, 0.6386, 0.7804], ["Lu", 0.0767, 0.938, 0.7195], ["O", 0.7118, 0.7096, 0.8029], ["O", 0.3201, 0.1642, 0.6596], ["O", 0.7096, 0.5185, 0.765], ["O", 0.8227, 0.7079, 0.9629], ["O", 0.8121, 0.8075, 0.9132], ["O", 0.3974, 0.443, 0.7571], ["O", 0.6582, 0.8678, 0.6595], ["O", 0.1328, 0.1095, 0.8784], ["Si", 0.1823, 0.1724, 0.6719], ["Si", 0.2769, 0.8231, 0.7302], ["O", 0.3199, 0.4768, 0.7046], ["O", 0.6622, 0.8167, 0.7529], ["Lu", 0.6934, 0.0564, 0.9332], ["O", 0.5021, 0.156, 0.7782], ["O", 0.5217, 0.3105, 0.7144], ["O", 0.2313, 0.5504, 0.7547], ["O", 0.0186, 0.2351, 0.9138], ["Si", 0.0542, 0.0528, 0.7849], ["Si", 0.7065, 0.2792, 0.8783], ["O", 0.3121, 0.6077, 0.6564], ["Lu", 0.3049, 0.0057, 0.7967], ["Si", 0.0307, 0.3346, 0.942], ["Si", 0.6595, 0.0075, 0.6698], ["Lu", 0.8402, 0.3026, 0.6957], ["O", 0.0075, 0.6591, 0.9274], ["O", 0.0198, 0.7918, 0.8699], ["O", 0.1145, 0.4835, 0.9185], ["O", 0.5721, 0.429, 0.8121], ["Si", 0.7091, 0.5629, 0.7995], ["Si", 0.3364, 0.4886, 0.6701], ["O", 0.3527, 0.3402, 0.9164], ["O", 0.2068, 0.3268, 0.6578], ["O", 0.5449, 0.2457, 0.8752], ["O", 0.6997, 0.2301, 0.9124], ["Lu", 0.1825, 0.3366, 0.7413], ["O", 0.8025, 0.1479, 0.6574], ["O", 0.3621, 0.4191, 0.8532], ["O", 0.386, 0.7805, 0.7194], ["O", 0.984, 0.984, 0.9574], ["O", 0.1479, 0.2239, 0.7869], ["O", 0.6639, 0.0446, 0.7806], ["O", 0.3106, 0.8803, 0.8328], ["O", 0.8941, 0.7581, 0.7426], ["Lu", 0.9158, 0.5758, 0.753], ["O", 0.4821, 0.9952, 0.9576], ["O", 0.736, 0.2504, 0.7443], ["O", 0.8688, 0.9366, 0.7156], ["O", 0.7108, 0.8783, 0.9602], ["O", 0.8333, 0.641, 0.6599], ["Lu", 0.2446, 0.478, 0.8797], ["O", 0.8772, 0.2238, 0.9598], ["Si", 0.4834, 0.4981, 0.9241], ["Lu", 0.9161, 0.4288, 0.8298], ["Lu", 0.6581, 0.491, 0.688], ["O", 0.4882, 0.5352, 0.9591], ["O", 0.1799, 0.1671, 0.7072], ["Lu", 0.5017, 0.2389, 0.9259], ["O", 0.6134, 0.4771, 0.9132], ["O", 0.9721, 0.2589, 0.7234], ["O", 0.7086, 0.6589, 0.8642], ["O", 0.3097, 0.9786, 0.7203], ["O", 0.5008, 0.8783, 0.9116], ["O", 0.5173, 0.006, 0.6572], ["O", 0.3214, 0.6695, 0.8069], ["Lu", 0.224, 0.9708, 0.8676], ["Lu", 0.891, 0.7971, 0.8364], ["O", 0.1567, 0.8344, 0.6607], ["Si", 0.1102, 0.6097, 0.9371], ["Lu", 0.6871, 0.8886, 0.804], ["O", 0.2618, 0.8027, 0.7677], ["O", 0.9825, 0.4577, 0.6601], ["O", 0.1453, 0.0126, 0.7622]]}, "definitions": "The barrier for holes is the channel's valence edge less the insulator's, and that for electrons is the insulator's conduction edge less the channel's. By our own rule, the glass's valence edge passes over one filled level for every 20 anions, which in oxides usually puts it 0.2 to 0.7 eV under the highest, and with nitrogen can put it further. Its conduction edge passes over up to as many empty levels that are spread over fewer than ten atoms.", "run_times": ["r²SCAN and HSE06 on the channel's crystal (4 atoms): 11 s on 16 vCPUs (Intel Xeon).", "melt, quench and vibrations of the glass with PET-MAD, 6 runs (108 atoms): 1,813 to 1,977 s each on 4 vCPUs (AMD EPYC, Intel Xeon).", "r²SCAN relaxation of the glass in the DFT code, 6 runs (108 atoms): 291 to 791 s each on 16 vCPUs (AMD EPYC).", "levels of the glass in the DFT code, once with HSE06 and twice with dielectric-dependent PBE0, 6 runs (108 atoms): 370 to 721 s each on 16 vCPUs (AMD EPYC, Intel Xeon).", "melt and quench of the insulator on the channel with PET-MAD, 10 runs (285 atoms): 726 to 1,690 s each on 16 vCPUs (AMD EPYC, Intel Xeon).", "r²SCAN relaxation of the stack in the DFT code, 10 runs (375 atoms): 449 to 918 s each on 16 vCPUs (AMD EPYC, Intel Xeon)."]}